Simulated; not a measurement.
{"formula": "Hf3Ru2Zn", "space_group": "P4/mmm", "property": "plasma frequency and Fermi velocity", "method": {"name": "r²SCAN", "program": "The DFT code and BoltzTraP2 26.3.1", "known_error": "In our tests on 28 metals, its plasma frequencies missed the measured ones by 13% in the median and were mostly too high, most of all in the magnets Fe and FeSn, at 1.7 and 2.6 times the measured."}, "notes": ["BoltzTraP2 interpolated the bands from 1200 irreducible k-points. The sums over the Fermi surface are at 300 K, without spin–orbit coupling. The plasma frequency is Drude's, unscreened. All electrons are taken to have one mean free path λ, which isn't calculated. Correlations that make electrons heavier are left out."], "structure": {"cell": {"a": 3.241, "c": 9.787}, "sites": [["Hf", "1a", 0, 0, 0], ["Hf", "2g", 0, 0, 0.3283], ["Ru", "2h", 0.5, 0.5, 0.1661], ["Zn", "1d", 0.5, 0.5, 0.5]], "relaxed_in": "r²SCAN", "starting_structure": "a calculated one, made by putting other elements into a structure from the Materials Project or the Crystallography Open Database and relaxing it with the learned potential PET-OMat"}, "values": {"plasma_frequency_eV": 2.16, "rms_fermi_velocity_1e5_m_per_s": 4.94, "resistivity_times_mean_free_path_1e-16_ohm_m2": 58.2, "lowest_plasma_frequency_eV": 2.08, "highest_plasma_frequency_eV": 2.19, "resistivity_times_mean_free_path_along_best_axis_1e-16_ohm_m2": 57.0, "resistivity_times_mean_free_path_along_worst_axis_1e-16_ohm_m2": 58.8}, "ground_state": {"method": "r²SCAN", "program": "dft", "energy_above_hull_meV_per_atom": 13, "magnetic_order": "none"}, "notes_on_the_results": {"notes": ["The plasma frequency is 2.19 eV in the ab plane and 2.08 along c, with a root mean square of 2.16. On their own k-mesh, these sums have 0.12 states per eV and atom at the Fermi level.", "The resistivity times λ is 58.8 × 10⁻¹⁶ Ω m² in the ab plane and 57.0 along c, with a harmonic mean of 58.2."]}, "run_times": {"this_property": ["r²SCAN single point with band energies, 5 runs (6 atoms, 432 k-points): from 14 s (bands at 84 k-points) to 30 s (bands at 320 k-points) on 4 vCPUs (AMD EPYC), summing to 2.0 min.", "r²SCAN single point with band energies, 2 runs (6 atoms, 432 k-points): 11 s (bands at 480 k-points) and 11 s (bands at 1,200 k-points) on 16 vCPUs (AMD EPYC).", "BoltzTraP2, band interpolation and Boltzmann transport, 4 runs (6 atoms, 5 bands): from 5 s (84 irreducible k-points) to 14 s (1,200 irreducible k-points) on 4 vCPUs (AMD EPYC), summing to 31 s.", "Together these used 16 vCPU-minutes."]}}